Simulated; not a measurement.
{"material": "perovskite CaTiO₃ with 1 La for Ca and 1 Ga for Ti in 8 formula units, with its cations in a quasi-random order, stress-free", "wanted": "its permittivity, soft modes and gap, as a capacitor's dielectric", "series": ["perovskite ATiO₃ with 1 La for A and 1 Ga for Ti in 8 formula units, with its cations in a quasi-random order, stress-free: A changes", "perovskite CaTiO₃ with 1 La for Ca and 1 M for Ti in 8 formula units, with its cations in a quasi-random order, stress-free: M changes", "perovskite CaTiO₃ with 1 La for Ca in 8 formula units, made neutral, with its cations in a quasi-random order, stress-free: what makes it neutral changes", "perovskite CaTiO₃ with n times 1 La for Ca and 1 Ga for Ti, with its cations in a quasi-random order, stress-free: the share changes"], "method": "Plane-wave PAW DFT in VASP 6.6.1 (a patched build, r10), at 0 K and without spin, in a neutral periodic cell, Ca₇LaTi₇GaO₂₄. It has a cutoff of 600 eV, mostly the GW potentials, a correction for Pulay stress, and 8 k-points, moved a quarter of a step off Γ. Its cations' order is the one in that cell whose pair correlations are nearest to a random alloy's. The learned potential PET-MAD searched for distortions from 34 shaken starts, and PBEsol relaxed its lowest 3 minima and went on from the lowest. Each functional relaxed the atoms and the lattice itself, and went on downhill wherever a vibration at Γ was unstable, alone or with a strain, whose stiffness was taken from the learned potential. So only distortions with this cell's period were tried. Force constants are by central differences: along all 117 directions in PBEsol, and along the soft and polar ones (21 in r²SCAN+rVV10 and 23 in the LDA) in the others, with PBEsol's between the rest. Optical permittivities and Born charges are by perturbation theory, which VASP doesn't have for meta-GGAs. So each permittivity that is labelled r²SCAN+rVV10 has that functional's structure and forces, but PBEsol's optical part and Born charges on that structure. For fields of 1 MV/cm, the atoms are relaxed at fixed strain under the field's forces on their zero-field Born charges, with the symmetry that the field leaves. Gaps are on a finer mesh through Γ. A hybrid's is for the r²SCAN+rVV10 structure, as PBEsol's gap there plus the hybrid's change from it on a coarse mesh. The dielectric-dependent hybrid is PBE0 with its share of exact exchange set to 1 over PBEsol's mean optical permittivity there. In r²SCAN+rVV10 the force on an atom of Ga has a numerical ripple as it crosses the real-space grid. That was measured by sliding the whole crystal rigidly, at one k-point, and taken off the force constants, though some of it remains in the structure and in the values in a field. ", "definitions": "Permittivities are relative and at fixed strain, for one domain with classical ions at 0 K, and have no part from moving walls, hopping defects or carriers. a, b and c are the conventional axes of the ideal perovskite structure, as this cell deforms them. Where it shears them, values along a, b and c are along the three perpendicular directions that lie nearest to them. A mean is a third of the trace. A numerical range is for every force constant being 0.1 eV/Å² stiffer or softer, and a permittivity is given as over a value where a direction that carries a dipole is too flat to resolve. The permittivity between two fields is the change in electric displacement over the change in field, each applied to the relaxed cell. An axis's soft mode is the lowest transverse vibration that gives at least a tenth of the ions' permittivity along it, or else the one that gives most. Where several give about a tenth, a slight change in the forces can change which that is. A negative frequency is an imaginary one. A polar distortion is one that allows a polarisation which the ions on their ideal sites wouldn't, and may be only a dopant's off-centring. Shifts are from the nearest ideal sites, less the anions' mean shift. Their polarisation has no part from the electrons, and includes that of the atoms that move around a dopant or vacancy, which isn't ferroelectricity. Space groups hold within 0.012 Å, and coordinations are Hoppe's effective ones. A cell's framework is the bonds of the cations on Ti's sites, up to 1.3 times each one's mean length. The cell counts as its phase while it keeps most of the ideal framework's bonds, gains few others, and keeps roughly its shape, so it may be tilted, distorted, or rebuilt around a dopant.", "known_errors": ["Against measurements, where the first method is judged by marks that were set beforehand. In these checks alone, a cell with any polar distortion counts as having a 1/ε of 0, since none of the measured crystals is ferroelectric.", "1/ε of titanates and KTaO₃ at room temperature, in r²SCAN+rVV10, PBEsol and the LDA: 5 values are off by a mean 46%, 61% and 32%, or with signs −43%, −61% and −12% (mark 20%). That misses. Scored again afterwards, with each polar cell's own permittivity: 5 values are off by a mean 36%, 42% and 32%, or with signs −33%, −41% and −12%.", "1/ε of rutile, titanates and BaZrO₃ under 50 K, in r²SCAN+rVV10, PBEsol and the LDA: 6 values are off by a mean 32%, 49% and 31%, or with signs −27%, −49% and −2.7% (mark 20%). That misses.", "1/ε between undoped oxides or their axes, in r²SCAN+rVV10, PBEsol and the LDA: 20 changes are off by 23%, 24% and 26% of their mean size (mark 50%); the sign is right in 20, 20 and 20 of 20 (mark 80%). That passes. Scored again afterwards, with each polar cell's own permittivity: 20 changes are off by 24%, 26% and 26% of their mean size; the sign is right in 20, 19 and 20 of 20.", "1/ε with doping or alloying, in rutile, perovskites and MgO, where Al in rutile has only a sign, in r²SCAN+rVV10, PBEsol and the LDA: 7 changes are off by 132%, 122% and 136% of their mean size (mark 50%); the sign is right in 8, 5 and 7 of 10 (mark 80%). That misses. Scored again afterwards, with each polar cell's own permittivity: 7 changes are off by 62%, 72% and 63% of their mean size; the sign is right in 8, 6 and 7 of 10.", "Whether a crystal, alloy or strained film is ferroelectric when cold, in r²SCAN+rVV10, PBEsol and the LDA: it's right in 17, 15 and 17 of 19 (mark 80%). That passes.", "SrTiO₃'s permittivity between ±1 MV/cm at room temperature, from a fit that is probably extrapolated, and which of two directions in rutile a field lowers more, in r²SCAN+rVV10, PBEsol and the LDA: 1 value is off by 39%, 54% and 17%, or with signs 39%, 54% and 17% (mark 30%); the sign is right in 1, 1 and 1 of 1 (mark 100%). That misses.", "Undoped oxides' soft modes at room temperature, in r²SCAN+rVV10, PBEsol and the LDA: 11 values are off by a mean 17%, 27% and 15%, or with signs −14%, −27% and −9% (mark 15%). That misses.", "Undoped oxides' lattice constants at room temperature, in r²SCAN+rVV10, PBEsol and the LDA: 12 values are off by a mean 0.2%, 0.3% and 1.2%, or with signs −0.2%, −0.3% and −1.2% (mark 0.5%). That passes.", "Undoped oxides' optical permittivity, which for the first method is PBEsol's on its structure, in r²SCAN+rVV10, PBEsol and the LDA: 7 values are off by a mean 15%, 16% and 15%, or with signs 15%, 16% and 15% (mark 10%). That misses.", "Undoped oxides' gaps, mostly optical ones, in HSE06, the dielectric-dependent hybrid, r²SCAN+rVV10, PBEsol and the LDA: 18 values are off by a mean 8%, 6%, 29%, 42% and 40%, or with signs −2.6%, 3.0%, −29%, −42% and −40% (mark 10%); 11 changes are off by 38%, 20%, 38%, 48% and 43% of their mean size (mark 50%); the sign is right in 10, 11, 10, 9 and 10 of 11 (mark 80%). That passes.", "Undoped CaTiO₃'s permittivity in r²SCAN+rVV10 is about 290 to 590 along its axes, against a measured 170 at room temperature (quoted by Železný and others).", "A ferroelectric cell's permittivity is that of one frozen domain. So a dopant or strain that makes it more polar can lower it here, and yet raise it at room temperature, by bringing the Curie point nearer. No such permittivity has a check against measurements.", "A finer k-mesh moved a soft mode's force constant by up to 0.1 eV/Å² in rutile, anatase and SrTiO₃, which is about 3% of a permittivity of 100, and 30% of one of 1,000. Equivalent axes can differ by as much. Four cases were repeated whole on finer meshes, which moved their gaps by under 1%.", "In the first 63 repeats in Quantum ESPRESSO, with other potentials, PBEsol's 1/ε differed by a median 3%. Soft crystals differed more: KTaO₃'s permittivity was about 330 here and 2,500 there, and BaO's 109 and 75.", "A doped cell is one arrangement, and not an average over them. So the arrangement, and the cell's shape, can decide the sign of a change, and of a trend with the share.", "The learned potential slightly favours polar forms. Of the first 135 cells that were searched again from another seed, two ended lower, by 1 and 4 meV per formula unit. "], "doubts": ["Some of these results are doubtful; see the notes after them."], "static_permittivity_along_a_b_c": {"r²SCAN+rVV10": [168, 213, 121], "PBEsol": [166, 180, 143], "LDA": [185, 124, 91.8]}, "mean_static_permittivity": {"r²SCAN+rVV10": 167, "PBEsol": 163, "LDA": 133}, "optical_permittivity_along_a_b_c": {"PBEsol on the r²SCAN+rVV10 structure": [5.97, 5.95, 5.96], "PBEsol": [5.94, 5.93, 5.94], "LDA": [6.02, 5.97, 5.98]}, "along b (the most polarisable axis in PBEsol)": {"static_permittivity's_numerical_range": {"r²SCAN+rVV10": [191, 242], "PBEsol": [165, 198], "LDA": [117, 131]}, "permittivity_between_fields_of_±1_MV_per_cm": {"r²SCAN+rVV10": 126, "PBEsol": 138, "LDA": 101}, "polarisation_gained_in_each_field_uC_per_cm2": {"r²SCAN+rVV10": [12.3, 9.87], "PBEsol": [15.0, 9.23], "LDA": [9.45, 8.26]}, "energy_stored_in_each_field_J_per_cm3": {"r²SCAN+rVV10": [4.62, 4.14], "PBEsol": [5.38, 3.98], "LDA": [4.28, 3.75]}}, "soft_mode_along_a_b_c_per_cm": {"r²SCAN+rVV10": [90, 73, 130], "PBEsol": [89, 79, 85], "LDA": [79, 95, 141]}, "its_share_of_the_ions'_permittivity": {"r²SCAN+rVV10": [0.11, 0.66, 0.49], "PBEsol": [0.19, 0.35, 0.14], "LDA": [0.46, 0.22, 0.29]}, "the_cell's_lowest_and_highest_optical_vibration_per_cm": {"PBEsol": [79, 790]}, "gap_eV": {"r²SCAN+rVV10": 2.77, "PBEsol": 2.41, "LDA": 2.39, "HSE06": 3.95, "dielectric-dependent hybrid": 3.93}, "dielectric-dependent_hybrid's_share_of_exact_exchange": 0.168, "space_group": {"r²SCAN+rVV10": "P1, with a polar distortion", "PBEsol": "P1, with a polar distortion", "LDA": "P1, with a polar distortion"}, "a_b_c_A": {"r²SCAN+rVV10": [3.827, 3.825, 3.816], "PBEsol": [3.824, 3.822, 3.809], "LDA": [3.785, 3.786, 3.773]}, "angles_deg": {"r²SCAN+rVV10": [90.1, 90.0, 89.2], "PBEsol": [90.1, 90.0, 89.0], "LDA": [90.1, 90.0, 89.0]}, "volume_per_formula_unit_A3": {"r²SCAN+rVV10": 55.87, "PBEsol": 55.67, "LDA": 54.06}, "mean_polar_shift_of_Ti_along_a_b_c_A": {"r²SCAN+rVV10": [0.026, 0.002, 0.003], "PBEsol": [0.032, -0.007, 0.003], "LDA": [0.01, 0.004, 0.003]}, "polarisation_of_the_ions'_shifts_by_formal_charges_uC_per_cm2": {"r²SCAN+rVV10": 3.8, "PBEsol": 4.7, "LDA": 1.7}, "mean_angle_at_the_anions_that_join_octahedra_deg": {"r²SCAN+rVV10": 155.1, "PBEsol": 154.4, "LDA": 153.9}, "what_explains_them_in_r²SCAN+rVV10": {"by_element": {"Ca": {"mean_bond_A": 2.478, "shortest_bond_A": 2.315, "coordination": 7.7, "largest_shift_A": 0.27, "mean_PBEsol_born_charge_along_a_b_c_e": [2.45, 2.53, 2.46]}, "La": {"mean_bond_A": 2.533, "shortest_bond_A": 2.378, "coordination": 8.4, "largest_shift_A": 0.15, "mean_PBEsol_born_charge_along_a_b_c_e": [4.38, 3.92, 4.05]}, "Ti": {"mean_bond_A": 1.951, "shortest_bond_A": 1.896, "coordination": 5.9, "largest_shift_A": 0.07, "mean_PBEsol_born_charge_along_a_b_c_e": [6.61, 6.62, 6.64]}, "Ga": {"mean_bond_A": 1.979, "shortest_bond_A": 1.966, "coordination": 6.0, "largest_shift_A": 0.03, "mean_PBEsol_born_charge_along_a_b_c_e": [4.18, 4.05, 4.19]}, "O": {"largest_shift_A": 0.48, "mean_PBEsol_born_charge_along_a_b_c_e": [-3.0, -3.0, -3.0]}}, "framework's_bonds": {"ideal": 48, "lost": 0, "new": 0}, "valence_edge": {"over_the_mean_potential_at_the_oxygen_cores_eV": 121.91, "elements'_shares": {"O": 0.94}}, "conduction_edge": {"over_the_mean_potential_at_the_oxygen_cores_eV": 124.69, "elements'_shares": {"Ti": 0.94}}}, "changes": {"from": "perovskite CaTiO₃, stress-free", "1000 over the mean static permittivity": {"r²SCAN+rVV10": 4.0, "PBEsol": 5.9, "LDA": 2.3, "methods_agree_on_the_sign": "yes", "note": "In PBEsol this change is only an estimate, since a direction in the cell that it's compared with is too flat to resolve. With a force constant of 0.02 eV/Å² there, 1000 over that cell's permittivity is 0.2, but it could be from 0 to 0.9."}, "the permittivity between fields of ±1 MV/cm along the most polarisable axis": {"r²SCAN+rVV10": -65.0, "PBEsol": -70.0, "LDA": -48.0, "methods_agree_on_the_sign": "yes"}, "the gap, in eV": {"r²SCAN+rVV10": -0.07, "PBEsol": -0.02, "LDA": -0.03, "HSE06": -0.02, "dielectric-dependent hybrid": 0.07, "methods_agree_on_the_sign": "no"}}, "r²SCAN+rVV10_structure": {"cell_A": [[7.654, 0.054, 0.001], [0.054, 7.65, -0.004], [0.001, -0.004, 7.633]], "fractional_positions": {"Ca": "0.0219 0.0196 0.0017; 0.0286 0.5173 0.0052; 0.9770 0.4860 0.4978; 0.5215 0.0148 0.0022; 0.4768 0.9806 0.4952; 0.5114 0.5292 0.0034; 0.4805 0.4786 0.4975", "La": "0.9928 0.9809 0.4966", "Ti": "0.2552 0.2526 0.2479; 0.2572 0.2512 0.7512; 0.2547 0.7476 0.7535; 0.7493 0.2534 0.2459; 0.7521 0.2524 0.7546; 0.7471 0.7477 0.2472; 0.7494 0.7457 0.7522", "Ga": "0.2524 0.7476 0.2484", "O": "0.2793 0.2080 0.9990; 0.9962 0.2874 0.2110; 0.2139 0.0020 0.2791; 0.2124 0.2861 0.5011; 0.9961 0.2903 0.7905; 0.2114 0.0000 0.7213; 0.2040 0.7716 0.9966; 0.9966 0.7117 0.2903; 0.2906 0.4952 0.2150; 0.2943 0.7272 0.5034; 0.9987 0.7116 0.7088; 0.2926 0.4977 0.7851; 0.6948 0.2818 0.9998; 0.4995 0.2102 0.2917; 0.7893 0.0016 0.2093; 0.7923 0.2247 0.5003; 0.4979 0.2084 0.7076; 0.7902 0.0016 0.7908; 0.7802 0.6996 0.9987; 0.5043 0.7883 0.2085; 0.7084 0.5001 0.2901; 0.7211 0.7987 0.5007; 0.5012 0.7898 0.7921; 0.7065 0.5015 0.7088"}}, "notes_on_the_results": {"doubts": ["In r²SCAN+rVV10, PBEsol and the LDA the cell is polar, so its permittivity may be a frozen ferroelectric's, and far from that at room temperature."]}, "run_times": ["a search with the learned potential PET-MAD, 3 runs (20 to 40 atoms): 93 to 218 s each on 16 vCPUs (AMD EPYC).", "PBEsol relaxation in VASP, 4 runs (40 atoms): 358 to 554 s each on 32 vCPUs (AMD EPYC).", "PBEsol forces on displaced atoms in VASP, 13 runs (40 atoms): 1,062 to 2,560 s each on 32 vCPUs (AMD EPYC, Intel Xeon).", "r²SCAN+rVV10 relaxation in VASP (40 atoms): 1,739 s on 32 vCPUs (Intel Xeon).", "PBEsol permittivity and Born charges by perturbation theory in VASP, 2 runs (40 atoms): 2,564 to 2,647 s each on 32 vCPUs (AMD EPYC, Intel Xeon).", "r²SCAN+rVV10 forces on displaced atoms in VASP, 8 runs (40 atoms): 1,119 to 1,764 s each on 32 vCPUs (AMD EPYC, Intel Xeon).", "r²SCAN+rVV10 forces on a crystal that slides across the grid in VASP, 4 runs (20 to 40 atoms): 327 to 1,925 s each on 16 vCPUs (AMD EPYC, Intel Xeon).", "r²SCAN+rVV10 relaxation under constant forces in VASP, 5 runs (40 atoms): 999 to 2,072 s each on 32 vCPUs (AMD EPYC, Intel Xeon).", "r²SCAN+rVV10 levels on a fine mesh in VASP (40 atoms): 928 s on 32 vCPUs (AMD EPYC).", "PBEsol relaxation under constant forces in VASP, 2 runs (40 atoms): 625 to 719 s each on 32 vCPUs (AMD EPYC).", "PBEsol levels on a fine mesh in VASP, 2 runs (40 atoms): 317 to 412 s each on 32 vCPUs (AMD EPYC, Intel Xeon).", "LDA relaxation in VASP (40 atoms): 434 s on 32 vCPUs (AMD EPYC).", "LDA forces on displaced atoms in VASP, 4 runs (40 atoms): 591 to 1,335 s each on 32 vCPUs (AMD EPYC, Intel Xeon).", "LDA permittivity and Born charges by perturbation theory in VASP (40 atoms): 1,829 s on 32 vCPUs (Intel Xeon).", "LDA relaxation under constant forces in VASP, 2 runs (40 atoms): 476 to 552 s each on 32 vCPUs (AMD EPYC).", "LDA levels on a fine mesh in VASP (40 atoms): 348 s on 32 vCPUs (AMD EPYC).", "HSE06 single point in VASP, 3 runs (20 to 40 atoms): 429 to 742 s each on 32 vCPUs (AMD EPYC, Intel Xeon).", "dielectric-dependent hybrid single point in VASP (40 atoms): 722 s on 32 vCPUs (Intel Xeon).", "PBEsol relaxation in VASP, 5 runs (20 atoms): 103 to 456 s each on 16 vCPUs (AMD EPYC, Intel Xeon).", "PBEsol forces on displaced atoms in VASP, 4 runs (20 atoms): 582 to 747 s each on 16 vCPUs (AMD EPYC).", "r²SCAN+rVV10 relaxation in VASP, 2 runs (20 atoms): 630 to 1,291 s each on 16 vCPUs (AMD EPYC).", "PBEsol permittivity and Born charges by perturbation theory in VASP, 2 runs (20 atoms): 640 to 872 s each on 16 vCPUs (AMD EPYC).", "r²SCAN+rVV10 forces on displaced atoms in VASP, 6 runs (20 atoms): 498 to 1,835 s each on 16 vCPUs (AMD EPYC, Intel Xeon).", "LDA relaxation in VASP, 2 runs (20 atoms): 128 to 141 s each on 16 vCPUs (AMD EPYC).", "LDA forces on displaced atoms in VASP, 4 runs (20 atoms): 151 to 623 s each on 16 vCPUs (AMD EPYC, Intel Xeon).", "PBEsol levels on a fine mesh in VASP, 2 runs (20 atoms): 107 to 323 s each on 16 vCPUs (AMD EPYC, Intel Xeon)."]}